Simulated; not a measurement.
{"material": "amorphous Ti₀.₈Sc₀.₂O₁.₉ on GaN", "family": "amorphous insulators on GaN and silicon carbide", "design": {"channel": "GaN", "host": "Ti", "guest": "Sc", "share": 0.2, "nitrogen": 0}, "what": "one periodic stack of amorphous Ti₀.₈Sc₀.₂O₁.₉ and GaN(0001), with two interfaces", "formula": "Ga120Sc8Ti32H18N120O85", "method": "Quenched from the melt with the learned potential PET-MAD, and partly relaxed in r²SCAN with the channel's inner planes held. The barriers use this stack's line-up, HSE06 edges for the channel, and dielectric-dependent PBE0 edges for the vibrating glass. The channel is two mirrored halves, whose backs are capped with hydrogen and face each other across a gap.", "check_against_measurements": {"summary": "Barriers for holes were compared with 18 photoemission values from three groups, mostly of simple oxides on GaN. A change of insulator within one group's values was 0.63 eV off, against 1.03 eV for predicting no change, but among the metal oxides alone it was hardly better than predicting no change. Barriers for electrons failed the same check (1.6 eV off, no better than no change), and oxynitrides, the interface's own dipole and the other properties are unchecked.", "properties": {"barrier for holes": {"bar": "missed, with an error in a change of 0.63 eV, where 0.5 was allowed and predicting no change gives 1.03", "least_change_taken_as_resolved": "0.65 eV"}}, "failed": {"barrier for electrons": "an error in a change of 1.63 eV, against a bar of 0.50 and 1.60 for predicting no change"}}, "known_limit": "Against 12 measured cases on GaN and SiC, ten of this method's conduction edges were within about 0.8 eV, as often high as low. MgO's was about 3 eV too low, and that of an oxide of Al and Ti 1.5 eV too high. So a change in the barrier for electrons between insulators was no better than predicting none.", "caveats": ["By our own rule, a cell is partly crystallised if its cations' strongest Bragg peak is over half a perfect crystal's. Glassy ones have 0.15 to 0.4 of it, and some lie between.", "The hybrid's gaps of these glasses can miss those of real films by about 2 eV either way. Silica's is 9.9 eV against a measured 8.9 (Afanas'ev and Stesmans, 2000), and MgO's barriers on GaN are 2.3 eV for holes and 0.1 for electrons, against a measured 1.2 and 2.8 (Supardan and colleagues, 2019)."], "against_photoemission": "This very pair wasn't compared. In the check's TiO₂ on GaN, the insulator's conduction edge over the channel's valence edge is 0.53 eV above one group's measured value, and the barrier for holes is 0.34 eV above one group's measured value. This design may miss by another amount.", "quench_ps": 13.8, "partly_crystallised": false, "strongest_bragg_peak_of_the_cations": 0.226, "barriers_ev": {"electrons": 0.826, "holes": 0.791}, "r2scan_gap_at_one_k_point_ev": 2.344, "largest_force_left_ev_angstrom": 0.497, "structure_from_learned_potential": {"lattice_angstrom": [[9.567, 5.524, 0.0], [-9.567, 5.524, 0.0], [0.0, 0.0, 46.91]], "sites_fractional": [["Ga", 0.0019, 0.507, 0.5966], ["Ga", 0.1711, 0.8376, 0.5963], ["Ga", 0.0028, 0.0052, 0.5993], ["Ga", 0.1688, 0.335, 0.5979], ["Ga", 0.3315, 0.6665, 0.5982], ["Ga", 0.3332, 0.1682, 0.597], ["Ga", 0.4982, 0.5039, 0.5985], ["Ga", 0.669, 0.8377, 0.5982], ["Ga", 0.5035, 0.0067, 0.5971], ["Ga", 0.6699, 0.3413, 0.5985], ["Ga", 0.8381, 0.6743, 0.5958], ["Ga", 0.8389, 0.177, 0.5999], ["N", 0.1692, 0.6706, 0.5831], ["N", 0.3378, 0.0052, 0.5833], ["N", 0.1669, 0.1688, 0.584], ["N", 0.3321, 0.5014, 0.5837], ["N", 0.5005, 0.8362, 0.5858], ["N", 0.5011, 0.337, 0.5854], ["N", 0.6662, 0.6694, 0.5843], ["N", 0.8364, 0.0082, 0.5855], ["N", 0.6719, 0.1741, 0.5848], ["N", 0.8337, 0.5044, 0.5837], ["N", 0.0064, 0.8422, 0.5838], ["N", 0.0042, 0.3395, 0.5849], ["Ga", 0.1673, 0.667, 0.5422], ["Ga", 0.334, 0.0006, 0.5422], ["Ga", 0.1662, 0.1665, 0.5426], ["Ga", 0.3329, 0.4999, 0.5427], ["Ga", 0.4999, 0.8333, 0.5432], ["Ga", 0.5003, 0.334, 0.5432], ["Ga", 0.666, 0.6667, 0.5428], ["Ga", 0.8342, 0.0017, 0.5434], ["Ga", 0.6681, 0.168, 0.5431], ["Ga", 0.8332, 0.5001, 0.5424], ["Ga", 0.0014, 0.8352, 0.5424], ["Ga", 0.0005, 0.3337, 0.543], ["N", 0.0, 0.5, 0.5291], ["N", 0.1667, 0.8333, 0.5291], ["N", 0.0, 0.0, 0.5291], ["N", 0.1667, 0.3333, 0.5291], ["N", 0.3333, 0.6667, 0.5291], ["N", 0.3333, 0.1667, 0.5291], ["N", 0.5, 0.5, 0.5291], ["N", 0.6667, 0.8333, 0.5291], ["N", 0.5, 0.0, 0.5291], ["N", 0.6667, 0.3333, 0.5291], ["N", 0.8333, 0.6667, 0.5291], ["N", 0.8333, 0.1667, 0.5291], ["Ga", 0.0, 0.5, 0.4874], ["Ga", 0.1667, 0.8333, 0.4874], ["Ga", 0.0, 0.0, 0.4874], ["Ga", 0.1667, 0.3333, 0.4874], ["Ga", 0.3333, 0.6667, 0.4874], ["Ga", 0.3333, 0.1667, 0.4874], ["Ga", 0.5, 0.5, 0.4874], ["Ga", 0.6667, 0.8333, 0.4874], ["Ga", 0.5, 0.0, 0.4874], ["Ga", 0.6667, 0.3333, 0.4874], ["Ga", 0.8333, 0.6667, 0.4874], ["Ga", 0.8333, 0.1667, 0.4874], ["N", 0.1667, 0.6667, 0.4737], ["N", 0.3333, 1.0, 0.4737], ["N", 0.1667, 0.1667, 0.4737], ["N", 0.3333, 0.5, 0.4737], ["N", 0.5, 0.8333, 0.4737], ["N", 0.5, 0.3333, 0.4737], ["N", 0.6667, 0.6667, 0.4737], ["N", 0.8333, 1.0, 0.4737], ["N", 0.6667, 0.1667, 0.4737], ["N", 0.8333, 0.5, 0.4737], ["N", 0.0, 0.8333, 0.4737], ["N", 1.0, 0.3333, 0.4737], ["Ga", 0.1667, 0.6667, 0.432], ["Ga", 0.3333, 1.0, 0.432], ["Ga", 0.1667, 0.1667, 0.432], ["Ga", 0.3333, 0.5, 0.432], ["Ga", 0.5, 0.8333, 0.432], ["Ga", 0.5, 0.3333, 0.432], ["Ga", 0.6667, 0.6667, 0.432], ["Ga", 0.8333, 1.0, 0.432], ["Ga", 0.6667, 0.1667, 0.432], ["Ga", 0.8333, 0.5, 0.432], ["Ga", 0.0, 0.8333, 0.432], ["Ga", 1.0, 0.3333, 0.432], ["N", 0.0, 0.5, 0.4184], ["N", 0.1667, 0.8333, 0.4184], ["N", 0.0, 0.0, 0.4184], ["N", 0.1667, 0.3333, 0.4184], ["N", 0.3333, 0.6667, 0.4184], ["N", 0.3333, 0.1667, 0.4184], ["N", 0.5, 0.5, 0.4184], ["N", 0.6667, 0.8333, 0.4184], ["N", 0.5, 0.0, 0.4184], ["N", 0.6667, 0.3333, 0.4184], ["N", 0.8333, 0.6667, 0.4184], ["N", 0.8333, 0.1667, 0.4184], ["Ga", 0.0, 0.5, 0.3767], ["Ga", 0.1667, 0.8333, 0.3767], ["Ga", 0.0, 0.0, 0.3767], ["Ga", 0.1667, 0.3333, 0.3767], ["Ga", 0.3333, 0.6667, 0.3767], ["Ga", 0.3333, 0.1667, 0.3767], ["Ga", 0.5, 0.5, 0.3767], ["Ga", 0.6667, 0.8333, 0.3767], ["Ga", 0.5, 0.0, 0.3767], ["Ga", 0.6667, 0.3333, 0.3767], ["Ga", 0.8333, 0.6667, 0.3767], ["Ga", 0.8333, 0.1667, 0.3767], ["N", 0.1667, 0.6667, 0.363], ["N", 0.3333, 1.0, 0.363], ["N", 0.1667, 0.1667, 0.363], ["N", 0.3333, 0.5, 0.363], ["N", 0.5, 0.8333, 0.363], ["N", 0.5, 0.3333, 0.363], ["N", 0.6667, 0.6667, 0.363], ["N", 0.8333, 1.0, 0.363], ["N", 0.6667, 0.1667, 0.363], ["N", 0.8333, 0.5, 0.363], ["N", 0.0, 0.8333, 0.363], ["N", 1.0, 0.3333, 0.363], ["H", 0.3333, 1.0, 0.3413], ["H", 0.1667, 0.1667, 0.3413], ["H", 0.3333, 0.5, 0.3413], ["H", 0.5, 0.8333, 0.3413], ["H", 0.6667, 0.6667, 0.3413], ["H", 0.6667, 0.1667, 0.3413], ["H", 0.8333, 0.5, 0.3413], ["H", 0.0, 0.8333, 0.3413], ["H", 1.0, 0.3333, 0.3413], ["Ga", 0.0024, 0.5027, 0.9997], ["Ga", 0.1623, 0.8293, 0.9986], ["Ga", 0.0002, 0.0021, 0.0006], ["Ga", 0.1647, 0.3326, 0.0005], ["Ga", 0.3315, 0.6634, 0.9985], ["Ga", 0.3364, 0.1747, 0.9986], ["Ga", 0.5004, 0.4981, 0.9997], ["Ga", 0.6682, 0.8366, 0.0009], ["Ga", 0.4989, 0.0007, 0.0065], ["Ga", 0.6716, 0.3363, 0.9965], ["Ga", 0.8341, 0.6711, 0.001], ["Ga", 0.8309, 0.1637, 0.0017], ["N", 0.1696, 0.6691, 0.0138], ["N", 0.3302, 0.0011, 0.0116], ["N", 0.1692, 0.1689, 0.0138], ["N", 0.3337, 0.4982, 0.0133], ["N", 0.497, 0.832, 0.0132], ["N", 0.5074, 0.3355, 0.0132], ["N", 0.6657, 0.6671, 0.014], ["N", 0.8325, 0.9983, 0.0153], ["N", 0.6653, 0.1688, 0.0136], ["N", 0.8347, 0.5027, 0.0125], ["N", 0.0013, 0.8363, 0.0139], ["N", 0.9978, 0.3337, 0.0141], ["Ga", 0.1672, 0.6669, 0.055], ["Ga", 0.3307, 0.0002, 0.0553], ["Ga", 0.1672, 0.1673, 0.0552], ["Ga", 0.3336, 0.4995, 0.055], ["Ga", 0.4994, 0.8312, 0.0558], ["Ga", 0.5018, 0.3339, 0.0547], ["Ga", 0.6665, 0.6662, 0.0554], ["Ga", 0.8336, 0.9995, 0.056], ["Ga", 0.6682, 0.1692, 0.0559], ["Ga", 0.8334, 0.4999, 0.0546], ["Ga", 0.0001, 0.8338, 0.0553], ["Ga", 0.0003, 0.334, 0.0554], ["N", 0.0, 0.5, 0.069], ["N", 0.1667, 0.8333, 0.069], ["N", 0.0, 0.0, 0.069], ["N", 0.1667, 0.3333, 0.069], ["N", 0.3333, 0.6667, 0.069], ["N", 0.3333, 0.1667, 0.069], ["N", 0.5, 0.5, 0.069], ["N", 0.6667, 0.8333, 0.069], ["N", 0.5, 0.0, 0.069], ["N", 0.6667, 0.3333, 0.069], ["N", 0.8333, 0.6667, 0.069], ["N", 0.8333, 0.1667, 0.069], ["Ga", 0.0, 0.5, 0.1107], ["Ga", 0.1667, 0.8333, 0.1107], ["Ga", 0.0, 0.0, 0.1107], ["Ga", 0.1667, 0.3333, 0.1107], ["Ga", 0.3333, 0.6667, 0.1107], ["Ga", 0.3333, 0.1667, 0.1107], ["Ga", 0.5, 0.5, 0.1107], ["Ga", 0.6667, 0.8333, 0.1107], ["Ga", 0.5, 0.0, 0.1107], ["Ga", 0.6667, 0.3333, 0.1107], ["Ga", 0.8333, 0.6667, 0.1107], ["Ga", 0.8333, 0.1667, 0.1107], ["N", 0.1667, 0.6667, 0.1244], ["N", 0.3333, 1.0, 0.1244], ["N", 0.1667, 0.1667, 0.1244], ["N", 0.3333, 0.5, 0.1244], ["N", 0.5, 0.8333, 0.1244], ["N", 0.5, 0.3333, 0.1244], ["N", 0.6667, 0.6667, 0.1244], ["N", 0.8333, 1.0, 0.1244], ["N", 0.6667, 0.1667, 0.1244], ["N", 0.8333, 0.5, 0.1244], ["N", 0.0, 0.8333, 0.1244], ["N", 1.0, 0.3333, 0.1244], ["Ga", 0.1667, 0.6667, 0.1661], ["Ga", 0.3333, 1.0, 0.1661], ["Ga", 0.1667, 0.1667, 0.1661], ["Ga", 0.3333, 0.5, 0.1661], ["Ga", 0.5, 0.8333, 0.1661], ["Ga", 0.5, 0.3333, 0.1661], ["Ga", 0.6667, 0.6667, 0.1661], ["Ga", 0.8333, 1.0, 0.1661], ["Ga", 0.6667, 0.1667, 0.1661], ["Ga", 0.8333, 0.5, 0.1661], ["Ga", 0.0, 0.8333, 0.1661], ["Ga", 1.0, 0.3333, 0.1661], ["N", 0.0, 0.5, 0.1797], ["N", 0.1667, 0.8333, 0.1797], ["N", 0.0, 0.0, 0.1797], ["N", 0.1667, 0.3333, 0.1797], ["N", 0.3333, 0.6667, 0.1797], ["N", 0.3333, 0.1667, 0.1797], ["N", 0.5, 0.5, 0.1797], ["N", 0.6667, 0.8333, 0.1797], ["N", 0.5, 0.0, 0.1797], ["N", 0.6667, 0.3333, 0.1797], ["N", 0.8333, 0.6667, 0.1797], ["N", 0.8333, 0.1667, 0.1797], ["Ga", 0.0, 0.5, 0.2215], ["Ga", 0.1667, 0.8333, 0.2215], ["Ga", 0.0, 0.0, 0.2215], ["Ga", 0.1667, 0.3333, 0.2215], ["Ga", 0.3333, 0.6667, 0.2215], ["Ga", 0.3333, 0.1667, 0.2215], ["Ga", 0.5, 0.5, 0.2215], ["Ga", 0.6667, 0.8333, 0.2215], ["Ga", 0.5, 0.0, 0.2215], ["Ga", 0.6667, 0.3333, 0.2215], ["Ga", 0.8333, 0.6667, 0.2215], ["Ga", 0.8333, 0.1667, 0.2215], ["N", 0.1667, 0.6667, 0.2351], ["N", 0.3333, 1.0, 0.2351], ["N", 0.1667, 0.1667, 0.2351], ["N", 0.3333, 0.5, 0.2351], ["N", 0.5, 0.8333, 0.2351], ["N", 0.5, 0.3333, 0.2351], ["N", 0.6667, 0.6667, 0.2351], ["N", 0.8333, 1.0, 0.2351], ["N", 0.6667, 0.1667, 0.2351], ["N", 0.8333, 0.5, 0.2351], ["N", 0.0, 0.8333, 0.2351], ["N", 1.0, 0.3333, 0.2351], ["H", 0.3333, 1.0, 0.2569], ["H", 0.1667, 0.1667, 0.2569], ["H", 0.3333, 0.5, 0.2569], ["H", 0.5, 0.8333, 0.2569], ["H", 0.6667, 0.6667, 0.2569], ["H", 0.6667, 0.1667, 0.2569], ["H", 0.8333, 0.5, 0.2569], ["H", 0.0, 0.8333, 0.2569], ["H", 1.0, 0.3333, 0.2569], ["O", 0.6834, 0.3598, 0.6387], ["O", 0.2161, 0.8385, 0.6345], ["O", 0.8376, 0.1231, 0.8697], ["O", 0.2179, 0.5591, 0.8405], ["O", 0.1636, 0.3025, 0.6378], ["Ti", 0.7839, 0.4142, 0.848], ["O", 0.0134, 0.7897, 0.7773], ["Ti", 0.6781, 0.1221, 0.8596], ["O", 0.6321, 0.3891, 0.8187], ["O", 0.1337, 0.3297, 0.9603], ["O", 0.7294, 0.6732, 0.677], ["O", 0.9089, 0.3019, 0.9201], ["Ti", 0.5741, 0.5158, 0.8176], ["Ti", 0.9787, 0.2834, 0.8854], ["O", 0.3212, 0.8863, 0.7839], ["O", 0.0038, 0.5439, 0.6351], ["O", 0.9052, 0.4905, 0.8173], ["Ti", 0.3871, 0.0605, 0.7659], ["O", 0.1922, 0.8159, 0.7305], ["O", 0.0167, 0.1939, 0.6908], ["O", 0.4933, 0.5301, 0.8532], ["O", 0.8398, 0.9163, 0.6943], ["Ti", 0.0563, 0.8188, 0.7099], ["O", 0.001, 0.0053, 0.6398], ["O", 0.1237, 0.5296, 0.7866], ["O", 0.3162, 0.8288, 0.6809], ["O", 0.4617, 0.0156, 0.7328], ["O", 0.2611, 0.2696, 0.8107], ["O", 0.8891, 0.2816, 0.7749], ["O", 0.3136, 0.6308, 0.96], ["Ti", 0.81, 0.4458, 0.7274], ["Ti", 0.4117, 0.3115, 0.9274], ["Ti", 0.6446, 0.1943, 0.6582], ["O", 0.7211, 0.129, 0.6859], ["Sc", 0.1545, 0.7121, 0.7684], ["O", 0.0289, 0.6934, 0.6792], ["O", 0.7689, 0.4903, 0.7624], ["Sc", 0.7897, 0.6908, 0.7645], ["O", 0.0051, 0.4842, 0.7354], ["O", 0.7031, 0.2607, 0.7368], ["Ti", 0.1109, 0.0464, 0.8957], ["O", 0.6746, 0.4418, 0.7016], ["Ti", 0.1526, 0.6492, 0.6581], ["O", 0.8961, 0.6877, 0.7253], ["Ti", 0.9722, 0.1615, 0.9457], ["O", 0.1733, 0.4927, 0.9042], ["Ti", 0.881, 0.1022, 0.7828], ["O", 0.862, 0.705, 0.6342], ["O", 0.6962, 0.8473, 0.6371], ["Ti", 0.3802, 0.8306, 0.7181], ["Ti", 0.1091, 0.1776, 0.8317], ["O", 0.2648, 0.4359, 0.7546], ["Ti", 0.0645, 0.3941, 0.7586], ["O", 0.3627, 0.2223, 0.9614], ["Ti", 0.4364, 0.615, 0.7652], ["O", 0.8182, 0.1311, 0.9637], ["O", 0.7143, 0.6663, 0.804], ["Ti", 0.9625, 0.3144, 0.6712], ["O", 0.4673, 0.7258, 0.7941], ["O", 0.2979, 0.1329, 0.6361], ["O", 0.6684, 0.6852, 0.9074], ["O", 0.8142, 0.0889, 0.7381], ["Sc", 0.728, 0.3196, 0.7883], ["O", 0.0704, 0.1993, 0.7574], ["O", 0.0067, 0.0367, 0.9624], ["O", 0.4573, 0.4666, 0.7848], ["Ti", 0.2924, 0.2926, 0.7705], ["Ti", 0.3352, 0.4955, 0.6612], ["O", 0.8463, 0.225, 0.6387], ["Sc", 0.6281, 0.7347, 0.7045], ["O", 0.5301, 0.9626, 0.847], ["O", 0.4367, 0.6052, 0.6891], ["O", 0.0276, 0.8641, 0.91], ["O", 0.405, 0.2545, 0.7447], ["O", 0.4615, 0.5013, 0.6366], ["Ti", 0.6637, 0.0841, 0.7217], ["O", 0.6979, 0.2696, 0.8833], ["O", 0.5348, 0.1345, 0.7873], ["Ti", 0.9828, 0.7297, 0.9358], ["O", 0.0142, 0.1368, 0.9083], ["Ti", 0.8293, 0.8359, 0.6552], ["O", 0.8645, 0.9177, 0.7595], ["O", 0.8313, 0.6985, 0.9606], ["O", 0.6017, 0.6656, 0.7446], ["O", 0.7096, 0.0115, 0.7945], ["Ti", 0.1761, 0.1643, 0.6592], ["Sc", 0.47, 0.3026, 0.7045], ["Ti", 0.7716, 0.3696, 0.9222], ["O", 0.9534, 0.4093, 0.8624], ["O", 0.4866, 0.1569, 0.6803], ["O", 0.1831, 0.9947, 0.6802], ["O", 0.2988, 0.6301, 0.637], ["Sc", 0.2967, 0.493, 0.8718], ["O", 0.025, 0.5177, 0.9609], ["Sc", 0.8169, 0.5504, 0.6651], ["O", 0.2361, 0.0842, 0.7772], ["Ti", 0.6588, 0.678, 0.9459], ["O", 0.7059, 0.3306, 0.9581], ["O", 0.1257, 0.8053, 0.9603], ["Ti", 0.9487, 0.0539, 0.72], ["Ti", 0.1591, 0.4995, 0.9426], ["O", 0.3312, 0.6936, 0.7441], ["O", 0.1403, 0.3021, 0.8643], ["O", 0.5168, 0.0476, 0.6363], ["Ti", 0.0531, 0.4482, 0.8256], ["O", 0.727, 0.2328, 0.8292], ["O", 0.0081, 0.2623, 0.8164], ["Ti", 0.0441, 0.9643, 0.7726], ["O", 0.8875, 0.5532, 0.9179], ["O", 0.0711, 0.9854, 0.7285], ["Sc", 0.5075, 0.9201, 0.8061], ["O", 0.8649, 0.3932, 0.6846], ["O", 0.5656, 0.8807, 0.7126], ["Ti", 0.3191, 0.9845, 0.6607], ["O", 0.7358, 0.5344, 0.865], ["O", 0.5917, 0.3849, 0.913], ["O", 0.4026, 0.4459, 0.9045], ["O", 0.5234, 0.5122, 0.9603], ["O", 0.3139, 0.3087, 0.6813], ["O", 0.1082, 0.0475, 0.858], ["O", 0.1385, 0.4816, 0.6751], ["Ti", 0.5927, 0.5249, 0.8867], ["O", 0.6509, 0.8173, 0.962], ["O", 0.2909, 0.1588, 0.9063], ["O", 0.9898, 0.0328, 0.8049]]}, "structure_after_r2scan": {"lattice_angstrom": [[9.567, 5.524, 0.0], [-9.567, 5.524, 0.0], [0.0, 0.0, 46.91]], "sites_fractional": [["Ga", 0.9992, 0.5025, 0.5977], ["Ga", 0.1682, 0.8333, 0.597], ["Ga", 0.9985, 0.9999, 0.5994], ["Ga", 0.1652, 0.331, 0.598], ["Ga", 0.3296, 0.663, 0.5984], ["Ga", 0.3293, 0.1633, 0.5974], ["Ga", 0.4959, 0.4997, 0.5981], ["Ga", 0.6661, 0.8325, 0.5986], ["Ga", 0.4994, 0.0019, 0.5971], ["Ga", 0.6675, 0.3371, 0.5994], ["Ga", 0.834, 0.6688, 0.5968], ["Ga", 0.8354, 0.1731, 0.6009], ["N", 0.1661, 0.6664, 0.5836], ["N", 0.3338, 0.0004, 0.5834], ["N", 0.1636, 0.1646, 0.5842], ["N", 0.3293, 0.4979, 0.5838], ["N", 0.4984, 0.8326, 0.5858], ["N", 0.4985, 0.332, 0.5855], ["N", 0.6641, 0.6655, 0.5842], ["N", 0.8328, 0.0042, 0.5859], ["N", 0.6687, 0.1702, 0.5852], ["N", 0.8318, 0.5004, 0.5843], ["N", 0.0023, 0.8366, 0.5844], ["N", 0.0004, 0.3355, 0.5851], ["Ga", 0.1668, 0.6665, 0.5426], ["Ga", 0.3334, 0.0001, 0.5423], ["Ga", 0.1659, 0.1662, 0.5428], ["Ga", 0.3325, 0.4996, 0.5427], ["Ga", 0.4997, 0.8329, 0.5433], ["Ga", 0.5001, 0.3333, 0.5433], ["Ga", 0.666, 0.6664, 0.5428], ["Ga", 0.8337, 0.0013, 0.5437], ["Ga", 0.6678, 0.1677, 0.5434], ["Ga", 0.833, 0.4998, 0.5428], ["Ga", 0.0008, 0.8344, 0.5428], ["Ga", 0.0, 0.3334, 0.5433], ["N", 0.0, 0.5, 0.5291], ["N", 0.1667, 0.8333, 0.5291], ["N", 0.0, 0.0, 0.5291], ["N", 0.1667, 0.3333, 0.5291], ["N", 0.3333, 0.6667, 0.5291], ["N", 0.3333, 0.1667, 0.5291], ["N", 0.5, 0.5, 0.5291], ["N", 0.6667, 0.8333, 0.5291], ["N", 0.5, 0.0, 0.5291], ["N", 0.6667, 0.3333, 0.5291], ["N", 0.8333, 0.6667, 0.5291], ["N", 0.8333, 0.1667, 0.5291], ["Ga", 0.0, 0.5, 0.4874], ["Ga", 0.1667, 0.8333, 0.4874], ["Ga", 0.0, 0.0, 0.4874], ["Ga", 0.1667, 0.3333, 0.4874], ["Ga", 0.3333, 0.6667, 0.4874], ["Ga", 0.3333, 0.1667, 0.4874], ["Ga", 0.5, 0.5, 0.4874], ["Ga", 0.6667, 0.8333, 0.4874], ["Ga", 0.5, 0.0, 0.4874], ["Ga", 0.6667, 0.3333, 0.4874], ["Ga", 0.8333, 0.6667, 0.4874], ["Ga", 0.8333, 0.1667, 0.4874], ["N", 0.1667, 0.6667, 0.4737], ["N", 0.3333, 1.0, 0.4737], ["N", 0.1667, 0.1667, 0.4737], ["N", 0.3333, 0.5, 0.4737], ["N", 0.5, 0.8333, 0.4737], ["N", 0.5, 0.3333, 0.4737], ["N", 0.6667, 0.6667, 0.4737], ["N", 0.8333, 1.0, 0.4737], ["N", 0.6667, 0.1667, 0.4737], ["N", 0.8333, 0.5, 0.4737], ["N", 0.0, 0.8333, 0.4737], ["N", 1.0, 0.3333, 0.4737], ["Ga", 0.1667, 0.6667, 0.432], ["Ga", 0.3333, 1.0, 0.432], ["Ga", 0.1667, 0.1667, 0.432], ["Ga", 0.3333, 0.5, 0.432], ["Ga", 0.5, 0.8333, 0.432], ["Ga", 0.5, 0.3333, 0.432], ["Ga", 0.6667, 0.6667, 0.432], ["Ga", 0.8333, 1.0, 0.432], ["Ga", 0.6667, 0.1667, 0.432], ["Ga", 0.8333, 0.5, 0.432], ["Ga", 0.0, 0.8333, 0.432], ["Ga", 1.0, 0.3333, 0.432], ["N", 0.0, 0.5, 0.4184], ["N", 0.1667, 0.8333, 0.4184], ["N", 0.0, 0.0, 0.4184], ["N", 0.1667, 0.3333, 0.4184], ["N", 0.3333, 0.6667, 0.4184], ["N", 0.3333, 0.1667, 0.4184], ["N", 0.5, 0.5, 0.4184], ["N", 0.6667, 0.8333, 0.4184], ["N", 0.5, 0.0, 0.4184], ["N", 0.6667, 0.3333, 0.4184], ["N", 0.8333, 0.6667, 0.4184], ["N", 0.8333, 0.1667, 0.4184], ["Ga", 0.0, 0.5, 0.3767], ["Ga", 0.1667, 0.8333, 0.3767], ["Ga", 0.0, 0.0, 0.3767], ["Ga", 0.1667, 0.3333, 0.3767], ["Ga", 0.3333, 0.6667, 0.3767], ["Ga", 0.3333, 0.1667, 0.3767], ["Ga", 0.5, 0.5, 0.3767], ["Ga", 0.6667, 0.8333, 0.3767], ["Ga", 0.5, 0.0, 0.3767], ["Ga", 0.6667, 0.3333, 0.3767], ["Ga", 0.8333, 0.6667, 0.3767], ["Ga", 0.8333, 0.1667, 0.3767], ["N", 0.1667, 0.6667, 0.363], ["N", 0.3333, 1.0, 0.363], ["N", 0.1667, 0.1667, 0.363], ["N", 0.3333, 0.5, 0.363], ["N", 0.5, 0.8333, 0.363], ["N", 0.5, 0.3333, 0.363], ["N", 0.6667, 0.6667, 0.363], ["N", 0.8333, 1.0, 0.363], ["N", 0.6667, 0.1667, 0.363], ["N", 0.8333, 0.5, 0.363], ["N", 0.0, 0.8333, 0.363], ["N", 1.0, 0.3333, 0.363], ["H", 0.3333, 1.0, 0.3413], ["H", 0.1667, 0.1667, 0.3413], ["H", 0.3333, 0.5, 0.3413], ["H", 0.5, 0.8333, 0.3413], ["H", 0.6667, 0.6667, 0.3413], ["H", 0.6667, 0.1667, 0.3413], ["H", 0.8333, 0.5, 0.3413], ["H", 0.0, 0.8333, 0.3413], ["H", 1.0, 0.3333, 0.3413], ["Ga", 0.0025, 0.5046, 0.9985], ["Ga", 0.1625, 0.8294, 0.9983], ["Ga", 0.0012, 0.0023, 1.0], ["Ga", 0.1658, 0.3329, 0.0], ["Ga", 0.3303, 0.6621, 0.9993], ["Ga", 0.3367, 0.1731, 0.998], ["Ga", 0.5019, 0.4989, 0.0004], ["Ga", 0.6696, 0.8353, 0.9997], ["Ga", 0.4994, 0.0002, 0.006], ["Ga", 0.671, 0.3343, 0.9968], ["Ga", 0.8345, 0.6695, 0.0014], ["Ga", 0.8317, 0.1639, 0.0008], ["N", 0.1686, 0.6689, 0.0139], ["N", 0.3307, 0.0003, 0.0118], ["N", 0.1704, 0.1693, 0.0135], ["N", 0.3341, 0.4974, 0.0136], ["N", 0.4987, 0.8316, 0.0128], ["N", 0.5063, 0.3336, 0.0131], ["N", 0.6675, 0.668, 0.0144], ["N", 0.8331, 0.9985, 0.0147], ["N", 0.6663, 0.1673, 0.0137], ["N", 0.8346, 0.501, 0.0127], ["N", 0.0014, 0.8362, 0.0137], ["N", 0.9986, 0.3352, 0.0133], ["Ga", 0.1666, 0.6668, 0.055], ["Ga", 0.3307, 0.0, 0.0551], ["Ga", 0.1673, 0.1674, 0.0549], ["Ga", 0.3333, 0.4991, 0.0551], ["Ga", 0.4998, 0.8313, 0.0555], ["Ga", 0.5015, 0.3335, 0.0546], ["Ga", 0.6669, 0.6667, 0.0555], ["Ga", 0.8335, 0.9994, 0.0555], ["Ga", 0.6683, 0.1689, 0.0557], ["Ga", 0.8336, 0.4998, 0.0546], ["Ga", 0.0001, 0.834, 0.0552], ["Ga", 0.0003, 0.3344, 0.0549], ["N", 0.0, 0.5, 0.069], ["N", 0.1667, 0.8333, 0.069], ["N", 0.0, 0.0, 0.069], ["N", 0.1667, 0.3333, 0.069], ["N", 0.3333, 0.6667, 0.069], ["N", 0.3333, 0.1667, 0.069], ["N", 0.5, 0.5, 0.069], ["N", 0.6667, 0.8333, 0.069], ["N", 0.5, 0.0, 0.069], ["N", 0.6667, 0.3333, 0.069], ["N", 0.8333, 0.6667, 0.069], ["N", 0.8333, 0.1667, 0.069], ["Ga", 0.0, 0.5, 0.1107], ["Ga", 0.1667, 0.8333, 0.1107], ["Ga", 0.0, 0.0, 0.1107], ["Ga", 0.1667, 0.3333, 0.1107], ["Ga", 0.3333, 0.6667, 0.1107], ["Ga", 0.3333, 0.1667, 0.1107], ["Ga", 0.5, 0.5, 0.1107], ["Ga", 0.6667, 0.8333, 0.1107], ["Ga", 0.5, 0.0, 0.1107], ["Ga", 0.6667, 0.3333, 0.1107], ["Ga", 0.8333, 0.6667, 0.1107], ["Ga", 0.8333, 0.1667, 0.1107], ["N", 0.1667, 0.6667, 0.1244], ["N", 0.3333, 1.0, 0.1244], ["N", 0.1667, 0.1667, 0.1244], ["N", 0.3333, 0.5, 0.1244], ["N", 0.5, 0.8333, 0.1244], ["N", 0.5, 0.3333, 0.1244], ["N", 0.6667, 0.6667, 0.1244], ["N", 0.8333, 1.0, 0.1244], ["N", 0.6667, 0.1667, 0.1244], ["N", 0.8333, 0.5, 0.1244], ["N", 0.0, 0.8333, 0.1244], ["N", 1.0, 0.3333, 0.1244], ["Ga", 0.1667, 0.6667, 0.1661], ["Ga", 0.3333, 1.0, 0.1661], ["Ga", 0.1667, 0.1667, 0.1661], ["Ga", 0.3333, 0.5, 0.1661], ["Ga", 0.5, 0.8333, 0.1661], ["Ga", 0.5, 0.3333, 0.1661], ["Ga", 0.6667, 0.6667, 0.1661], ["Ga", 0.8333, 1.0, 0.1661], ["Ga", 0.6667, 0.1667, 0.1661], ["Ga", 0.8333, 0.5, 0.1661], ["Ga", 0.0, 0.8333, 0.1661], ["Ga", 1.0, 0.3333, 0.1661], ["N", 0.0, 0.5, 0.1797], ["N", 0.1667, 0.8333, 0.1797], ["N", 0.0, 0.0, 0.1797], ["N", 0.1667, 0.3333, 0.1797], ["N", 0.3333, 0.6667, 0.1797], ["N", 0.3333, 0.1667, 0.1797], ["N", 0.5, 0.5, 0.1797], ["N", 0.6667, 0.8333, 0.1797], ["N", 0.5, 0.0, 0.1797], ["N", 0.6667, 0.3333, 0.1797], ["N", 0.8333, 0.6667, 0.1797], ["N", 0.8333, 0.1667, 0.1797], ["Ga", 0.0, 0.5, 0.2215], ["Ga", 0.1667, 0.8333, 0.2215], ["Ga", 0.0, 0.0, 0.2215], ["Ga", 0.1667, 0.3333, 0.2215], ["Ga", 0.3333, 0.6667, 0.2215], ["Ga", 0.3333, 0.1667, 0.2215], ["Ga", 0.5, 0.5, 0.2215], ["Ga", 0.6667, 0.8333, 0.2215], ["Ga", 0.5, 0.0, 0.2215], ["Ga", 0.6667, 0.3333, 0.2215], ["Ga", 0.8333, 0.6667, 0.2215], ["Ga", 0.8333, 0.1667, 0.2215], ["N", 0.1667, 0.6667, 0.2351], ["N", 0.3333, 1.0, 0.2351], ["N", 0.1667, 0.1667, 0.2351], ["N", 0.3333, 0.5, 0.2351], ["N", 0.5, 0.8333, 0.2351], ["N", 0.5, 0.3333, 0.2351], ["N", 0.6667, 0.6667, 0.2351], ["N", 0.8333, 1.0, 0.2351], ["N", 0.6667, 0.1667, 0.2351], ["N", 0.8333, 0.5, 0.2351], ["N", 0.0, 0.8333, 0.2351], ["N", 1.0, 0.3333, 0.2351], ["H", 0.3333, 1.0, 0.2569], ["H", 0.1667, 0.1667, 0.2569], ["H", 0.3333, 0.5, 0.2569], ["H", 0.5, 0.8333, 0.2569], ["H", 0.6667, 0.6667, 0.2569], ["H", 0.6667, 0.1667, 0.2569], ["H", 0.8333, 0.5, 0.2569], ["H", 0.0, 0.8333, 0.2569], ["H", 1.0, 0.3333, 0.2569], ["O", 0.6781, 0.3493, 0.6398], ["O", 0.2024, 0.8262, 0.6354], ["O", 0.8554, 0.1076, 0.8572], ["O", 0.2509, 0.577, 0.844], ["O", 0.1524, 0.2964, 0.6377], ["Ti", 0.8016, 0.4244, 0.8404], ["O", 0.9743, 0.7722, 0.7806], ["Ti", 0.6843, 0.0992, 0.8559], ["O", 0.6367, 0.3753, 0.8159], ["O", 0.1339, 0.3287, 0.9603], ["O", 0.7456, 0.6702, 0.6823], ["O", 0.9426, 0.3148, 0.9206], ["Ti", 0.5604, 0.4877, 0.819], ["Ti", 0.9496, 0.2568, 0.8826], ["O", 0.2733, 0.8186, 0.7903], ["O", 0.0001, 0.5258, 0.6369], ["O", 0.941, 0.5313, 0.8163], ["Ti", 0.3306, 0.9764, 0.77], ["O", 0.1719, 0.7812, 0.7368], ["O", 0.0157, 0.1826, 0.6886], ["O", 0.482, 0.4942, 0.8553], ["O", 0.8149, 0.9115, 0.6925], ["Ti", 0.0383, 0.7807, 0.7138], ["O", 0.9891, 0.9922, 0.6396], ["O", 0.1325, 0.5261, 0.7888], ["O", 0.2937, 0.8139, 0.6831], ["O", 0.4339, 0.9699, 0.737], ["O", 0.2192, 0.2032, 0.8126], ["O", 0.8463, 0.2182, 0.7788], ["O", 0.3067, 0.6247, 0.9614], ["Ti", 0.795, 0.4111, 0.7299], ["Ti", 0.3929, 0.2527, 0.9232], ["Ti", 0.6256, 0.1768, 0.6583], ["O", 0.6856, 0.105, 0.6861], ["Sc", 0.0594, 0.6408, 0.7714], ["O", 0.0177, 0.6763, 0.6808], ["O", 0.7442, 0.4492, 0.7647], ["Sc", 0.76, 0.6526, 0.7661], ["O", 0.9777, 0.4455, 0.7464], ["O", 0.6728, 0.2236, 0.739], ["Ti", 0.0707, 0.0051, 0.8956], ["O", 0.6711, 0.4165, 0.7015], ["Ti", 0.1561, 0.6447, 0.6584], ["O", 0.8939, 0.6372, 0.7314], ["Ti", 0.9733, 0.161, 0.9447], ["O", 0.2118, 0.5273, 0.9062], ["Ti", 0.8034, 0.029, 0.7772], ["O", 0.8445, 0.6861, 0.6354], ["O", 0.6856, 0.8274, 0.6374], ["Ti", 0.355, 0.7912, 0.72], ["Ti", 0.0657, 0.1508, 0.8317], ["O", 0.2293, 0.384, 0.7605], ["Ti", 0.0384, 0.3464, 0.7703], ["O", 0.3633, 0.2044, 0.96], ["Ti", 0.4078, 0.5673, 0.7653], ["O", 0.8196, 0.132, 0.9627], ["O", 0.6942, 0.6428, 0.8057], ["Ti", 0.9714, 0.3159, 0.6699], ["O", 0.4452, 0.6668, 0.796], ["O", 0.2855, 0.1207, 0.6359], ["O", 0.6535, 0.6446, 0.9071], ["O", 0.7823, 0.0514, 0.7353], ["Sc", 0.6719, 0.2535, 0.7858], ["O", 0.0242, 0.1417, 0.7546], ["O", 0.0104, 0.0381, 0.9619], ["O", 0.4379, 0.4185, 0.7878], ["Ti", 0.2826, 0.2552, 0.7722], ["Ti", 0.3332, 0.4834, 0.6612], ["O", 0.8387, 0.2153, 0.6397], ["Sc", 0.6229, 0.7211, 0.7069], ["O", 0.5322, 0.9367, 0.8475], ["O", 0.4432, 0.5854, 0.6886], ["O", 0.9974, 0.8238, 0.9103], ["O", 0.3845, 0.2519, 0.742], ["O", 0.4577, 0.4892, 0.636], ["Ti", 0.6281, 0.0489, 0.7214], ["O", 0.727, 0.2084, 0.8889], ["O", 0.4767, 0.093, 0.7896], ["Ti", 0.9808, 0.6996, 0.9371], ["O", 0.9825, 0.1068, 0.9071], ["Ti", 0.8223, 0.8269, 0.6563], ["O", 0.817, 0.8688, 0.7593], ["O", 0.832, 0.6796, 0.961], ["O", 0.5768, 0.6185, 0.7449], ["O", 0.632, 0.9543, 0.7891], ["Ti", 0.1633, 0.1534, 0.6596], ["Sc", 0.4607, 0.2961, 0.7039], ["Ti", 0.7706, 0.3413, 0.923], ["O", 0.9496, 0.402, 0.8599], ["O", 0.4659, 0.1399, 0.6808], ["O", 0.1731, 0.9963, 0.6807], ["O", 0.2995, 0.6285, 0.6372], ["Sc", 0.2969, 0.4752, 0.8747], ["O", 0.0225, 0.5319, 0.9594], ["Sc", 0.8112, 0.5381, 0.667], ["O", 0.2041, 0.0424, 0.7722], ["Ti", 0.6637, 0.6673, 0.9456], ["O", 0.7048, 0.3169, 0.959], ["O", 0.1258, 0.8078, 0.9602], ["Ti", 0.9389, 0.0454, 0.7181], ["Ti", 0.157, 0.4977, 0.942], ["O", 0.3281, 0.648, 0.7416], ["O", 0.1208, 0.2967, 0.8649], ["O", 0.5, 0.0329, 0.6362], ["Ti", 0.0863, 0.4726, 0.8281], ["O", 0.7268, 0.2282, 0.8282], ["O", 0.0496, 0.3042, 0.8121], ["Ti", 0.0042, 0.9449, 0.7729], ["O", 0.8665, 0.5231, 0.9172], ["O", 0.0238, 0.9345, 0.7273], ["Sc", 0.4507, 0.8386, 0.8112], ["O", 0.8756, 0.3766, 0.6891], ["O", 0.5403, 0.8522, 0.7113], ["Ti", 0.3032, 0.9759, 0.6621], ["O", 0.7277, 0.5045, 0.8636], ["O", 0.5763, 0.3272, 0.909], ["O", 0.3896, 0.3975, 0.9052], ["O", 0.5317, 0.5131, 0.9619], ["O", 0.3053, 0.3007, 0.68], ["O", 0.0628, 0.0192, 0.8585], ["O", 0.1481, 0.4829, 0.6762], ["Ti", 0.5855, 0.4839, 0.8872], ["O", 0.6623, 0.8132, 0.961], ["O", 0.2553, 0.1025, 0.9047], ["O", 0.9384, 0.0176, 0.8035]]}, "definitions": "The barrier for holes is the channel's valence edge less the insulator's, and that for electrons is the insulator's conduction edge less the channel's. By our own rule, the glass's valence edge passes over one filled level for every 20 anions, which in oxides usually puts it 0.2 to 0.7 eV under the highest, and with nitrogen can put it further. Its conduction edge passes over up to as many empty levels that are spread over fewer than ten atoms.", "run_times": ["r²SCAN and HSE06 on the channel's crystal (4 atoms): 11 s on 16 vCPUs (Intel Xeon).", "melt, quench and vibrations of the glass with PET-MAD, 6 runs (116 atoms): 2,890 to 3,212 s each on 4 vCPUs (AMD EPYC).", "r²SCAN relaxation of the glass in the DFT code, 6 runs (116 atoms): 188 to 432 s each on 16 vCPUs (AMD EPYC, Intel Xeon).", "levels of the glass in the DFT code, once with HSE06 and twice with dielectric-dependent PBE0, 6 runs (116 atoms): 326 to 582 s each on 16 vCPUs (AMD EPYC, Intel Xeon).", "melt and quench of the insulator on the channel with PET-MAD, 10 runs (293 atoms): 1,349 to 1,757 s each on 16 vCPUs (AMD EPYC, Intel Xeon).", "r²SCAN relaxation of the stack in the DFT code, 10 runs (383 atoms): 433 to 1,318 s each on 16 vCPUs (Intel Xeon)."]}